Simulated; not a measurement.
{"material": "ZrO2 with Ba on 9.38% of the cation sites and compensating vacancies on 4.69% of the O sites, stress-free", "series": ["Fluorite oxides with 3 Ba on cation sites and 3 anion vacancies, in a cell of 32 formula units, stress-free: the host changes", "ZrO2 with 3 X on cation sites and 3 anion vacancies, in a cell of 32 formula units, stress-free: the element X changes", "ZrO2 with n Ba on cation sites and n anion vacancies, in a cell of 32 formula units, stress-free: the number n changes"], "method": "Plane-wave PAW DFT in our DFT code, with static nuclei, in a neutral periodic cell of 32 formula units, Zr29Ba3O61. Structures were searched with the learned potential PET-MAD, which also proposed the steps, and relaxed on r²SCAN+rVV10's forces at the k-point (¼, ¼, ¼). Values in r²SCAN, PBEsol and LDA are each relaxed again in that functional, on its own lattice, and HSE06's are single points on the r²SCAN+rVV10 structures. Energies, gaps and charges are taken on four k-points that include Γ, after a search for lower electronic states, which also tries spin in the main method, and in the others if the gap is narrow. A gap is between the last filled and the first empty level there, a defect's included. The smooth cutoff is centred at 570 eV, or 510 eV in HSE06. The cell's edges are free and its angles held. The polar phase's long axis is a, its polar and spacer layers alternate along b, and its polar axis is c. Space groups are those of the pure oxides. The starting state was tested for a plateau by relaxing its atoms further, towards 0.001 eV/Å, and then its cell if they moved, and any fall of over 0.5 meV per formula unit was kept. The reversed states and any minimum on a route weren't tested so. The cations are in one fixed quasi-random arrangement. Coordinations are Hoppe's effective ones, with their weighted bond lengths. The dopants' and vacancies' sites aren't searched again in the reversed state, so it can differ in energy. Uniform reversal is a climbing elastic band on which the rows of anions along c are held in step, as is the ions' net shift along a and b. The atoms are otherwise free. A barrier is its top over the starting state. That top wasn't tested for a second unstable direction, so a lower way may lie beside it. The polarisation is half the charge that a reversal moves along c, by Berry phases. Those phases, and the images' and the reversed state's energies, are at (¼, ¼, ¼). The steepest slope is the field along c at which the band's own path would run downhill throughout. Nothing is relaxed in a field, so it only estimates the intrinsic coercive field. Real films switch by nuclei and moving walls, at lower fields. The free path holds no atoms, and its barrier depends on the cell's size. It was searched with PET-MAD, on which its way between the saddles rests. The other methods have only the saddle that is highest in the main one.", "known_errors": ["The checks against measurements give mean differences, for r²SCAN+rVV10 unless another method is named. Our marks were set beforehand. A value's is in brackets, and changes between compositions or stresses have to be within 50% of their size, with 80% going the right way.", "The polarisation by the tetragonal route, against spontaneous ones inferred from Y-doped HfO2 films: 12% off on 3 values (mark 20%). This met our marks.", "That polarisation, against √3 times the remanent one of (111) HfO2 films with Ce, Y or Zr: 2.1 times as large on 5 values (mark 20%); the changes are 46% off; 2 of 2 go the right way. This missed our marks. A remanent value counts only the part of a film that is polar and switches.", "The steepest slope of a uniform reversal's energy against its polarisation, on the route where it's least, against the coercive fields along c of (111) HfO2 films with Ce, Y or Zr: 7.7 times as large on 5 values (mark 50%). This missed our marks. Films switch by nuclei and moving walls.", "Barriers have no measured values. Other dopants weren't checked, nor the effects of vacancies or strain.", "VASP's r²SCAN+rVV10 differs by 4% on 22 barriers (of 74 meV per formula unit on average).", "In undoped crystals, on 24 barriers (of 106 meV per formula unit on average), the differences from the RPA are 5% for r²SCAN+rVV10, 7% for r²SCAN, 5% for PBEsol, 9% for LDA and 12% for HSE06.", "The free path is searched twice, the second time harder, and the lower sound one is kept. ", "Our DFT code warns that the Berry phases' mesh is coarse, but 2×2×4 k-points changed 15 polarisations by 0.3% at most.", "Another quasi-random arrangement of the dopants changed 48 uniform barriers by 11% on average, and 37 meV per formula unit at most."], "doubts": ["Some of these results are doubtful; see the notes after them."], "starting_state": {"r²SCAN+rVV10": {"a_b_c_A": [5.293, 5.123, 5.183], "volume_per_cation_site_A3": 35.13, "by_element": {"Ba": {"coordination": 7.0, "bond_A": 2.586, "bader_charge_e": 1.54}, "Zr": {"coordination": 6.3, "bond_A": 2.138, "bader_charge_e": 2.67}, "O": {"coordination": 3.2, "bond_A": 2.143, "bader_charge_e": -1.35}}, "mean_anion_shifts_from_fluorite_A": {"tetragonal_along_a": 0.318, "polar_along_c": 0.196, "antipolar_along_c": 0.199}}, "gap_eV": {"r²SCAN+rVV10": 4.09, "HSE06": 5.21}}, "uniform_reversal": {"by the tetragonal structure": {"motion": "The threefold oxygens go back through their fluorite sites, and the same layers end polar.", "no_band_to_a_reversed_state": "In r²SCAN+rVV10 the reversed state relaxed to a structure nearer to the tetragonal phase. It ended 0.43 Å rms from the pure tetragonal phase, with 11 atoms over 0.7 Å from its sites, and 26% of the way to the polar phase.", "r²SCAN+rVV10": {"tetragonal_minimum": "a distorted one, in which only 33% of the Hf and Zr that could have eight bonds keep them", "anions'_mean_travel_against_the_cations_A": 0.179, "effective_charge_of_an_anion_over_that_travel_e": -1.98, "images": {"charge_switched_uC_per_cm2": [0.0, 4.8, 11.2, 15.4, 19.9, 25.3, 30.9], "energy_meV_per_formula_unit": [0.0, 3.8, 7.6, 6.2, 4.2, 1.1, -2.6], "largest_force_left_eV_per_A": 0.04}}, "top": {"r²SCAN+rVV10": {"a_b_c_A": [5.262, 5.149, 5.192], "volume_per_cation_site_A3": 35.17, "by_element": {"Ba": {"coordination": 7.3, "bond_A": 2.588, "bader_charge_e": 1.54}, "Zr": {"coordination": 6.3, "bond_A": 2.136, "bader_charge_e": 2.67}, "O": {"coordination": 3.1, "bond_A": 2.143, "bader_charge_e": -1.35}}, "mean_anion_shifts_from_fluorite_A": {"tetragonal_along_a": 0.284, "polar_along_c": 0.127, "antipolar_along_c": 0.112}}, "gap_eV": {"r²SCAN+rVV10": 4.0, "HSE06": 5.11}}}, "with the layers changing roles": {"motion": "The spacer layers turn polar as the polar ones turn into spacers. Halfway is the Pbcn structure, or the tetragonal one where the antipolar shift vanishes.", "no_band_to_a_reversed_state": "In r²SCAN+rVV10 the reversed state relaxed to a structure nearer to the tetragonal phase. It ended 0.46 Å rms from the pure tetragonal phase, with 8 atoms over 0.7 Å from its sites, and 26% of the way to the antipolar phase."}, "across the cation planes": {"motion": "The threefold oxygens go on through a plane of cations, by the Pbcm structure. That moves charge the opposite way to the other two routes.", "barrier_meV_per_formula_unit": {"r²SCAN+rVV10": 90.7, "r²SCAN": 98.8, "PBEsol": 97.9, "HSE06": 111.7}, "polarisation_uC_per_cm2": {"r²SCAN+rVV10": 66.9, "r²SCAN": 67.6, "PBEsol": 67.8}, "steepest_slope_as_a_field_there_and_back_MV_per_cm": {"r²SCAN+rVV10": [20.6, 13.1], "r²SCAN": [19.5, 13.6], "PBEsol": [21.1, 13.3]}, "reversed_state's_energy_meV_per_formula_unit": {"r²SCAN+rVV10": -19.0, "r²SCAN": -19.8, "PBEsol": -14.6}, "r²SCAN+rVV10": {"anions'_mean_travel_against_the_cations_A": 0.769, "effective_charge_of_an_anion_over_that_travel_e": -2.0, "images": {"charge_switched_uC_per_cm2": [0.0, 6.6, 11.1, 12.6, 22.6, 34.5, 46.6, 58.9, 68.6, 85.8, 100.5, 113.2, 123.8, 130.1, 133.9], "energy_meV_per_formula_unit": [0.0, 14.6, 35.5, 30.1, 35.8, 54.2, 74.8, 88.4, 90.7, 84.1, 56.7, 21.2, -3.0, -13.6, -19.0], "largest_force_left_eV_per_A": 0.07}}, "top": {"r²SCAN+rVV10": {"a_b_c_A": [5.361, 4.994, 5.181], "volume_per_cation_site_A3": 34.67, "by_element": {"Ba": {"coordination": 7.3, "bond_A": 2.639, "bader_charge_e": 1.54}, "Zr": {"coordination": 6.0, "bond_A": 2.123, "bader_charge_e": 2.66}, "O": {"coordination": 2.9, "bond_A": 2.12, "bader_charge_e": -1.34}}, "mean_anion_shifts_from_fluorite_A": {"tetragonal_along_a": 0.301, "polar_along_c": 0.59, "antipolar_along_c": 0.589}}, "gap_eV": {"r²SCAN+rVV10": 3.94, "HSE06": 5.02}}}}, "lowest_free_path_found": {"search": "PET-MAD relaxed 2 paths, towards 1 reversed state. The one that was kept, by its r²SCAN+rVV10 top, began as the route across the cation planes, taken by single rows of oxygen. It has 11 high summits in PET-MAD, of which r²SCAN+rVV10 refined 1.", "barrier_meV_per_formula_unit": {"r²SCAN+rVV10": 19.1, "r²SCAN": 22.6, "PBEsol": 24.5, "LDA": 27.5, "HSE06": 28.7}, "r²SCAN+rVV10": {"barrier_eV_per_cell": 0.61, "barrier_over_the_lowest_uniform_one": 0.21, "rows_of_oxygen_at_the_top": {"under a fifth of the way": 2, "on their way": 2, "over four fifths of the way": 4}}, "top": {"r²SCAN+rVV10": {"a_b_c_A": [5.326, 5.045, 5.197], "volume_per_cation_site_A3": 34.91, "by_element": {"Ba": {"coordination": 7.3, "bond_A": 2.642, "bader_charge_e": 1.55}, "Zr": {"coordination": 6.3, "bond_A": 2.133, "bader_charge_e": 2.67}, "O": {"coordination": 3.1, "bond_A": 2.135, "bader_charge_e": -1.34}}, "mean_anion_shifts_from_fluorite_A": {"tetragonal_along_a": 0.271, "polar_along_c": 0.703, "antipolar_along_c": 0.691}}, "gap_eV": {"r²SCAN+rVV10": 3.99, "HSE06": 5.1}}}, "changes": {"from": "ZrO2, stress-free", "the barrier to uniform reversal across the cation planes, in meV per formula unit": {"r²SCAN+rVV10": -38.4, "r²SCAN": -43.6, "PBEsol": -36.9, "HSE06": -52.1, "methods_agree_on_the_sign": "yes among these, but there is no value in LDA"}, "the barrier on the lowest free path found, in meV per formula unit": {"r²SCAN+rVV10": -23.1, "r²SCAN": -18.2, "PBEsol": -17.1, "LDA": -10.8, "HSE06": -12.2, "methods_agree_on_the_sign": "yes", "note": "The two paths lead to different reversed states, by different routes, which the methods can rank differently. The two paths differ in kind, as only one has its rows in step at its top."}, "the polarisation that reverses across the cation planes, in μC/cm²": {"r²SCAN+rVV10": 0.4, "r²SCAN": -0.2, "PBEsol": 1.6, "methods_agree_on_the_sign": "too close to tell among these, but there is no value in LDA"}}, "r²SCAN+rVV10_structure_at_the_top_across_the_cation_planes": {"cell_A": [[10.722, 0.0, 0.0], [0.0, 9.987, 0.0], [0.0, 0.0, 10.361]], "fractional_positions": {"Ba": "0.9966 0.9673 0.9706; 0.2565 0.4752 0.2111; 0.4926 0.4684 0.4862", "Zr": "0.0141 0.0058 0.4823; 0.9842 0.2440 0.2357; 0.9805 0.2464 0.7307; 0.0167 0.5135 0.9781; 0.0212 0.5166 0.4773; 0.9944 0.7226 0.2246; 0.9865 0.7376 0.7080; 0.2256 0.0097 0.2142; 0.2352 0.0152 0.7152; 0.2568 0.2291 0.9695; 0.2454 0.2414 0.4907; 0.2361 0.5224 0.7241; 0.2742 0.7479 0.9617; 0.2710 0.7449 0.4624; 0.5187 0.0110 0.9794; 0.5326 0.0127 0.4950; 0.5076 0.2387 0.2084; 0.4900 0.2325 0.7323; 0.5174 0.5158 0.9740; 0.4905 0.7412 0.2310; 0.4825 0.7508 0.7275; 0.7468 0.0162 0.2112; 0.7398 0.0151 0.7220; 0.7709 0.2421 0.9677; 0.7765 0.2493 0.4652; 0.7376 0.5118 0.2398; 0.7349 0.5169 0.7384; 0.7543 0.7369 0.9820; 0.7594 0.7270 0.4858", "O": "0.1399 0.1756 0.1083; 0.1316 0.1459 0.3480; 0.1169 0.1488 0.5999; 0.1378 0.1475 0.8370; 0.0326 0.4256 0.1866; 0.0707 0.4207 0.6994; 0.1943 0.4180 0.9493; 0.1211 0.6704 0.0850; 0.1234 0.6516 0.3543; 0.1313 0.6486 0.5954; 0.1243 0.6579 0.8450; 0.0667 0.9103 0.2255; 0.1996 0.9320 0.4774; 0.0676 0.9183 0.7006; 0.2273 0.9306 0.0078; 0.3875 0.1046 0.1116; 0.3866 0.2215 0.3580; 0.3803 0.1032 0.5958; 0.3806 0.1083 0.8518; 0.2017 0.4253 0.4545; 0.3298 0.3416 0.6688; 0.4329 0.3349 0.0108; 0.3930 0.6361 0.0871; 0.3851 0.6274 0.3504; 0.3631 0.6296 0.6107; 0.3816 0.5930 0.8479; 0.3315 0.8546 0.2548; 0.4512 0.8394 0.4892; 0.3056 0.8356 0.7531; 0.4613 0.8314 0.9351; 0.6407 0.1521 0.0997; 0.6306 0.1378 0.3541; 0.6276 0.1723 0.6027; 0.6252 0.1478 0.8576; 0.5555 0.4293 0.2186; 0.7170 0.4319 0.4489; 0.5641 0.4146 0.7524; 0.6993 0.4261 0.9621; 0.6313 0.6433 0.0978; 0.6465 0.6719 0.3390; 0.6353 0.6498 0.6128; 0.6263 0.6569 0.8514; 0.5758 0.9218 0.2049; 0.7043 0.9200 0.5146; 0.5602 0.9372 0.7126; 0.7032 0.9302 0.9767; 0.8779 0.1292 0.1035; 0.8800 0.0830 0.3506; 0.8797 0.1064 0.5994; 0.8627 0.1162 0.8399; 0.8017 0.3210 0.2497; 0.9616 0.3235 0.4505; 0.8143 0.3401 0.6991; 0.9451 0.3333 0.9335; 0.8745 0.6005 0.0989; 0.8830 0.6052 0.3525; 0.8770 0.5961 0.6037; 0.8824 0.6123 0.8552; 0.8370 0.8399 0.1655; 0.9402 0.8210 0.5004; 0.8297 0.8428 0.7698"}}, "notes_on_the_results": {"doubts": ["The cell that is listed as the polar phase is strongly distorted, and lies 30% of the way to the tetragonal phase. The other energies count from it.", "In LDA, the reversed state of the route across the cation planes relaxed to a structure nearer to the cubic phase. It ended 0.54 Å rms from the pure cubic phase, with 17 atoms over 0.7 Å from its sites, and 43% of the way to the antipolar phase.", "On the route across the cation planes, in r²SCAN+rVV10, r²SCAN and PBEsol, an atom ends on another site than its own, as when it fills a vacancy. That hop is part of the route's energies and of the charge that it moves.", "The free path's top lies at 1.01 eV a cell in PET-MAD and 0.61 in r²SCAN+rVV10, where an atom has moved 0.59 Å from the path. So the search is a poor guide here, and it wasn't tested that this saddle still joins the two states."]}, "run_times": ["tighter r²SCAN+rVV10 relaxations of the phases in our DFT code, 12 runs (93 atoms): 43 to 717 s each on 8 vCPUs (AMD EPYC, Intel Xeon).", "one route's r²SCAN+rVV10 relaxations and elastic bands in our DFT code, with starts and steps from PET-MAD, 3 runs (93 atoms): 301 to 1,316 s each on 4 vCPUs (AMD EPYC).", "a search for paths with PET-MAD, and its r²SCAN+rVV10 saddles in our DFT code (93 atoms): 831 s on 8 vCPUs (AMD EPYC).", "a search for paths with PET-MAD, and its r²SCAN+rVV10 saddles in our DFT code (93 atoms): 962 s on 16 vCPUs (AMD EPYC).", "r²SCAN+rVV10 single points in our DFT code, with a search for lower electronic states and Bader charges (93 atoms): 642 s on 16 vCPUs (AMD EPYC).", "the phases, bands and saddle relaxed again in r²SCAN, in our DFT code, with steps from PET-MAD (93 atoms): 622 s on 8 vCPUs (AMD EPYC).", "tighter r²SCAN relaxations of the phases in our DFT code (93 atoms): 508 s on 8 vCPUs (Intel Xeon).", "r²SCAN single points in our DFT code, with a search for lower electronic states (93 atoms): 219 s on 16 vCPUs (AMD EPYC).", "the phases, bands and saddle relaxed again in PBEsol, in our DFT code, with steps from PET-MAD (93 atoms): 740 s on 8 vCPUs (AMD EPYC).", "tighter PBEsol relaxations of the phases in our DFT code (93 atoms): 88 s on 8 vCPUs (AMD EPYC).", "PBEsol single points in our DFT code, with a search for lower electronic states (93 atoms): 50 s on 16 vCPUs (AMD EPYC).", "the phases, bands and saddle relaxed again in LDA, in our DFT code, with steps from PET-MAD (93 atoms): 330 s on 8 vCPUs (AMD EPYC).", "tighter LDA relaxations of the phases in our DFT code (93 atoms): 94 s on 8 vCPUs (AMD EPYC).", "LDA single points in our DFT code, with a search for lower electronic states (93 atoms): 35 s on 16 vCPUs (AMD EPYC).", "HSE06 single points in our DFT code, with a search for lower electronic states (93 atoms): 48 s on one H200.", "r²SCAN+rVV10 single points in our DFT code, with a search for lower electronic states and Berry phases (93 atoms): 653 s on 8 vCPUs (AMD EPYC).", "r²SCAN single points in our DFT code, with a search for lower electronic states and Berry phases (93 atoms): 350 s on 16 vCPUs (AMD EPYC).", "PBEsol single points in our DFT code, with a search for lower electronic states and Berry phases (93 atoms): 100 s on 16 vCPUs (AMD EPYC).", "r²SCAN+rVV10 single points in our DFT code, with a search for lower electronic states, 2 runs (93 atoms): 122 to 126 s each on 8 vCPUs (AMD EPYC)."]}